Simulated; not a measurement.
{"formula": "HgBeS2", "space_group": "I-42d", "property": "Pockels effect", "method": {"name": "r²SCAN perturbation theory for χ⁽²⁾, the Raman tensors, the Born charges and the vibrations at Γ, in a clamped cell at 0 K and at low optical frequency", "program": "The DFT code, with our own scripts for combining those by Veithen, Gonze and Ghosez's formula", "known_error": "In our tests on ten bulk crystals with gaps over 1.5 eV in r²SCAN, a main entry was typically 16% from the measured one and 0.6 to 1.3 times it, but three or four times off against films of AlN and GaN, and other entries were rougher."}, "notes": ["r is in Voigt's notation, with x, y and z along a, b and c. Symmetry gives the entries that aren't listed, and all change sign in the inverted crystal.", "Each largest value is over all polarisations of the light and directions of the field. The field's sense, which isn't given, is the one that makes r positive, and its parts' signs follow that.", "A field E changes the refractive index n by −n³rE/2.", "A direction in square brackets is a lattice vector's.", "The tests that give the known error had no compound of Hg.", "The values leave out spin–orbit coupling.", "The remaining notes are on the crystal's structure and ground state.", "The gap in r²SCAN is typically 20 to 30% too narrow, by our tests."], "caution": "Some of these results are doubtful; see the notes after them.", "structure": {"cell": {"a": 5.481, "c": 10.228}, "sites": [["Hg", "4a", 0, 0, 0], ["Be", "4b", 0, 0, 0.5], ["S", "8d", 0.3182, 0.25, 0.125]], "relaxed_in": "r²SCAN", "starting_structure": "a calculated one from the Alexandria database"}, "values": {"largest_r_pm_per_V": 11.4, "largest_n3r_pm_per_V": 209, "largest_n3r_over_the_permittivity_along_the_field_pm_per_V": 11.0, "of_the_largest_r": {"light_polarised": "along [110]", "field": "along c", "electrons_part_pm_per_V": 2.24, "ions_part_pm_per_V": 9.2, "clamped_permittivity_along_the_field": 19.1, "vibrations_that_give_most": [{"frequency_cm-1": 64, "part_pm_per_V": 9.96, "kinetic_energy": "61% on S, 25% on Hg and 14% on Be"}]}, "r_pm_per_V": {"r63": -11.4, "r41": -4.33}, "electrons_parts_pm_per_V": {"r63": -2.24, "r41": -2.53}, "ions_parts_pm_per_V": {"r63": -9.2, "r41": -1.8}, "refractive_indices_for_light_polarised": {"across c": 2.633, "along c": 2.482}}, "ground_state": {"method": "r²SCAN", "program": "dft", "energy_above_hull_meV_per_atom": 45, "magnetic_order": "none"}, "notes_on_the_results": {"notes": ["The electrons' response keeps r²SCAN's own gap, which is about 1.9 eV on its k-mesh, though a mesh can miss the band edges. The cell is clamped, as above its acoustic resonances, so the part that a piezoelectric strain adds is left out.", "An error of 0.06 eV/Å² in the force constants could change the largest r by up to about 1.42 pm/V.", "The product n³r is largest for about the same light and field as r.", "The ratio of n³r to the clamped permittivity along the field is largest for about the same light and field as r."]}, "run_times": {"this_property": ["r²SCAN DFPT Raman tensors and χ⁽²⁾ with their ground state (8 atoms, 5×5×5 k-mesh, 7×7×7 k-mesh for the density and further k-points of its own for the field's response): 2.6 min on 16 vCPUs (AMD EPYC).", "r²SCAN DFPT Γ-point phonons, permittivity and Born charges with their ground state (8 atoms, 5×5×5 k-mesh, further k-points of its own for the field's response): 23 s on 16 vCPUs (AMD EPYC).", "r²SCAN DFPT Γ-point phonons with their ground state (8 atoms, 432 k-points): 28 s on 16 vCPUs (AMD EPYC).", "Together these used 55 vCPU-minutes."]}}